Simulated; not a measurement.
{"formula": "Li2SO4·H2O", "space_group": "P2_1", "property": "the band gap in LAK, TASK, mTASK or HLE17, semilocal stand-ins for a hybrid", "method": {"name": "a meta-GGA made for gaps, starting from the crystal as relaxed in r²SCAN", "program": "VASP 6.6.1", "settings": {"functional": "LAK"}, "run_in": "LAK", "in_general": "Each meta-GGA is self-consistent on the ground state's structure and magnetic order, without spin–orbit coupling. In our tests against measured gaps, mean errors for s–p semiconductors and wide-gap insulators were: TASK +0.1 and −0.5 eV, mTASK +0.4 and +0.5, LAK −0.2 and −2.4, HLE17 −0.3 and −1.7, and r²SCAN −0.6 and −2.5. All were low for oxides with empty d shells, and TASK averaged −0.7 in oxides and fluorides. VASP gives the levels, and our own scripts find the band edges. Any check in GPAW calls Libxc through a wrapper of our own for LAK and HLE17, and makes some of its PAW files afresh."}, "values": {"band_gap_in_LAK_in_eV": 6.21, "excess_of_the_least_direct_gap_over_the_band_gap_in_LAK_in_eV": 0}, "structure": {"cell": {"a": 5.457, "b": 4.82, "c": 8.134, "beta": 107.05}, "sites": [["Li", "2a", 0.0593, 0, 0.3953], ["Li", "2a", 0.1959, 0.5099, 0.0068], ["H", "2a", 0.4719, 0.8927, 0.3149], ["H", "2a", 0.4931, 0.6348, 0.5485], ["S", "2a", 0.209, 0.0122, 0.7919], ["O", "2a", 0.0645, 0.124, 0.621], ["O", "2a", 0.1028, 0.1331, 0.9244], ["O", "2a", 0.1764, 0.7065, 0.79], ["O", "2a", 0.4138, 0.9645, 0.4088], ["O", "2a", 0.4811, 0.0869, 0.8287]], "relaxed_in": "r²SCAN", "starting_structure": "a measured one from the Crystallography Open Database"}, "notes_on_the_results": {"notes": ["Band gap in LAK, by VASP, on the structure that r²SCAN gave: 6.21 eV, direct, at Γ.", "Band gap in r²SCAN itself, by our DFT code in the ground state: 6.48 eV, direct, at Γ."]}, "run_times": {"this_calculation": ["VASP, LAK ground state and band-edge search (20 atoms, 48 k-points): 5.1 min on 16 vCPUs (Intel Xeon)."]}}